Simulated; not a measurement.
{"series": "recombinative desorption, as the site changes (reaction: H* + H* → H₂(g); crystal: Si; face: (001)-2×1; cover of the other sites: H; a guest atom: with one Ga atom in the nearest like top site that isn't bonded to the site)", "what_changes": "the site", "about": "These values are gathered from the members' own records, and the series may have further members that aren't given here. A pair of members is compared in the methods that have both. The methods disagree on it if two put it in opposite orders, each by more than any stated margin, and it's otherwise too close to tell if one is within that margin. Signs are counted likewise. A percentage is null where the mean size is within the margin. Agreement between methods doesn't show that they're right.", "quantities": [{"quantity": "the barrier from the lowest earlier minimum on the surface to the saddle, in eV", "methods_and_checks": ["Plane-wave PAW DFT on slabs in the DFT code, with no zero-point terms. A learned potential proposed the structures, r²SCAN+rVV10 converged them, and any other method is a single point on those. This sort of step missed our check against measurements. Against 6 measured barriers to the desorption of H₂ from Si, Ge and diamond, and of HCl and HBr from Ge, with zero-point terms added and the lowest of our mechanisms for each, r²SCAN+rVV10 was off by 0.33 eV on average (15% of their mean size), and too high in 4. On the same structures the error was 0.34 eV (15%) in HSE06-D3(BJ), 0.43 eV (19%) in rev-vdW-DF2, 0.49 eV (21%) in RPBE. Of 8 differences over 0.3 eV between those cases, r²SCAN+rVV10 had the right sign in 8, and was off by 0.63 eV (39%) on average. Most of the references rest on desorption peaks with an assumed prefactor, and are uncertain by about 15%. The largest misses, on diamond, are each for one mechanism. RPBE has no dispersion term, so can put a state that dispersion binds, as it does a large adsorbed molecule, far too high. The methods' agreement is therefore also counted without it."], "members": [{"member": "at neighbouring atoms of two dimers in one row (Si–H and Si–H)", "r²SCAN+rVV10": 2.31, "HSE06-D3(BJ)": 2.29, "rev-vdW-DF2": 2.06, "RPBE": 2.1}, {"member": "at the two atoms of one dimer (Si–H and Si–H)", "r²SCAN+rVV10": 2.67, "HSE06-D3(BJ)": 2.63, "rev-vdW-DF2": 2.5, "RPBE": 2.52}], "agreement": {"margin": 0.03, "all methods but RPBE": {"on_each_member's_sign": {"agree": 2, "disagree": 0}, "on_each_pair's_order": {"agree": 1, "disagree": 0}}, "all methods": {"on_each_member's_sign": {"agree": 2, "disagree": 0}, "on_each_pair's_order": {"agree": 1, "disagree": 0}}, "HSE06-D3(BJ) against r²SCAN+rVV10": {"on_each_member's_sign": {"agree": 2, "disagree": 0}, "on_each_pair's_order": {"agree": 1, "disagree": 0}, "mean_difference": -0.03, "mean_absolute_difference_as_percent_of_the_mean_size": 1.2, "mean_absolute_difference_in_changes_between_members_as_percent_of_their_mean_size": 5.6}, "rev-vdW-DF2 against r²SCAN+rVV10": {"on_each_member's_sign": {"agree": 2, "disagree": 0}, "on_each_pair's_order": {"agree": 1, "disagree": 0}, "mean_difference": -0.21, "mean_absolute_difference_as_percent_of_the_mean_size": 8.4, "mean_absolute_difference_in_changes_between_members_as_percent_of_their_mean_size": 22.2}, "RPBE against r²SCAN+rVV10": {"on_each_member's_sign": {"agree": 2, "disagree": 0}, "on_each_pair's_order": {"agree": 1, "disagree": 0}, "mean_difference": -0.18, "mean_absolute_difference_as_percent_of_the_mean_size": 7.2, "mean_absolute_difference_in_changes_between_members_as_percent_of_their_mean_size": 16.7}}}, {"quantity": "the largest rise on the whole way from the reactants to the products, any desorption included, in eV", "methods_and_checks": ["Plane-wave PAW DFT on slabs in the DFT code, with no zero-point terms. A learned potential proposed the structures, r²SCAN+rVV10 converged them, and any other method is a single point on those. This sort of step missed our check against measurements. Against 6 measured barriers to the desorption of H₂ from Si, Ge and diamond, and of HCl and HBr from Ge, with zero-point terms added and the lowest of our mechanisms for each, r²SCAN+rVV10 was off by 0.33 eV on average (15% of their mean size), and too high in 4. On the same structures the error was 0.34 eV (15%) in HSE06-D3(BJ), 0.43 eV (19%) in rev-vdW-DF2, 0.49 eV (21%) in RPBE. Of 8 differences over 0.3 eV between those cases, r²SCAN+rVV10 had the right sign in 8, and was off by 0.63 eV (39%) on average. Most of the references rest on desorption peaks with an assumed prefactor, and are uncertain by about 15%. The largest misses, on diamond, are each for one mechanism. RPBE has no dispersion term, so can put a state that dispersion binds, as it does a large adsorbed molecule, far too high. The methods' agreement is therefore also counted without it."], "members": [{"member": "at neighbouring atoms of two dimers in one row (Si–H and Si–H)", "r²SCAN+rVV10": 2.31, "HSE06-D3(BJ)": 2.32, "rev-vdW-DF2": 2.22, "RPBE": 2.1}, {"member": "at the two atoms of one dimer (Si–H and Si–H)", "r²SCAN+rVV10": 2.67, "HSE06-D3(BJ)": 2.63, "rev-vdW-DF2": 2.5, "RPBE": 2.52}], "agreement": {"margin": 0.03, "all methods but RPBE": {"on_each_member's_sign": {"agree": 2, "disagree": 0}, "on_each_pair's_order": {"agree": 1, "disagree": 0}}, "all methods": {"on_each_member's_sign": {"agree": 2, "disagree": 0}, "on_each_pair's_order": {"agree": 1, "disagree": 0}}, "HSE06-D3(BJ) against r²SCAN+rVV10": {"on_each_member's_sign": {"agree": 2, "disagree": 0}, "on_each_pair's_order": {"agree": 1, "disagree": 0}, "mean_difference": -0.015, "mean_absolute_difference_as_percent_of_the_mean_size": 1.0, "mean_absolute_difference_in_changes_between_members_as_percent_of_their_mean_size": 13.9}, "rev-vdW-DF2 against r²SCAN+rVV10": {"on_each_member's_sign": {"agree": 2, "disagree": 0}, "on_each_pair's_order": {"agree": 1, "disagree": 0}, "mean_difference": -0.13, "mean_absolute_difference_as_percent_of_the_mean_size": 5.2, "mean_absolute_difference_in_changes_between_members_as_percent_of_their_mean_size": 22.2}, "RPBE against r²SCAN+rVV10": {"on_each_member's_sign": {"agree": 2, "disagree": 0}, "on_each_pair's_order": {"agree": 1, "disagree": 0}, "mean_difference": -0.18, "mean_absolute_difference_as_percent_of_the_mean_size": 7.2, "mean_absolute_difference_in_changes_between_members_as_percent_of_their_mean_size": 16.7}}}, {"quantity": "the reaction energy, in eV", "methods_and_checks": ["Plane-wave PAW DFT on slabs in the DFT code, with no zero-point terms. A learned potential proposed the structures, r²SCAN+rVV10 converged them, and any other method is a single point on those. This sort of step missed our check against measurements. Against 6 measured barriers to the desorption of H₂ from Si, Ge and diamond, and of HCl and HBr from Ge, with zero-point terms added and the lowest of our mechanisms for each, r²SCAN+rVV10 was off by 0.33 eV on average (15% of their mean size), and too high in 4. On the same structures the error was 0.34 eV (15%) in HSE06-D3(BJ), 0.43 eV (19%) in rev-vdW-DF2, 0.49 eV (21%) in RPBE. Of 8 differences over 0.3 eV between those cases, r²SCAN+rVV10 had the right sign in 8, and was off by 0.63 eV (39%) on average. Most of the references rest on desorption peaks with an assumed prefactor, and are uncertain by about 15%. The largest misses, on diamond, are each for one mechanism. RPBE has no dispersion term, so can put a state that dispersion binds, as it does a large adsorbed molecule, far too high. The methods' agreement is therefore also counted without it."], "members": [{"member": "at neighbouring atoms of two dimers in one row (Si–H and Si–H)", "r²SCAN+rVV10": 2.3, "HSE06-D3(BJ)": 2.32, "rev-vdW-DF2": 2.22, "RPBE": 2.07}, {"member": "at the two atoms of one dimer (Si–H and Si–H)", "r²SCAN+rVV10": 2.17, "HSE06-D3(BJ)": 2.15, "rev-vdW-DF2": 1.91, "RPBE": 1.79}], "agreement": {"margin": 0.03, "all methods but RPBE": {"on_each_member's_sign": {"agree": 2, "disagree": 0}, "on_each_pair's_order": {"agree": 1, "disagree": 0}}, "all methods": {"on_each_member's_sign": {"agree": 2, "disagree": 0}, "on_each_pair's_order": {"agree": 1, "disagree": 0}}, "HSE06-D3(BJ) against r²SCAN+rVV10": {"on_each_member's_sign": {"agree": 2, "disagree": 0}, "on_each_pair's_order": {"agree": 1, "disagree": 0}, "mean_difference": 0.0, "mean_absolute_difference_as_percent_of_the_mean_size": 0.9, "mean_absolute_difference_in_changes_between_members_as_percent_of_their_mean_size": 30.8}, "rev-vdW-DF2 against r²SCAN+rVV10": {"on_each_member's_sign": {"agree": 2, "disagree": 0}, "on_each_pair's_order": {"agree": 1, "disagree": 0}, "mean_difference": -0.17, "mean_absolute_difference_as_percent_of_the_mean_size": 7.6, "mean_absolute_difference_in_changes_between_members_as_percent_of_their_mean_size": 138.5}, "RPBE against r²SCAN+rVV10": {"on_each_member's_sign": {"agree": 2, "disagree": 0}, "on_each_pair's_order": {"agree": 1, "disagree": 0}, "mean_difference": -0.305, "mean_absolute_difference_as_percent_of_the_mean_size": 13.6, "mean_absolute_difference_in_changes_between_members_as_percent_of_their_mean_size": 115.4}}}]}